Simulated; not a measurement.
{"formula": "As5Se8", "space_group": "F-43m", "property": "pair of antisites", "of": {"defect": "As and Se on each other's sites", "charge": 0}, "method": {"name": "r²SCAN+rVV10 supercell, relaxed in a fixed cell", "program": "dft", "known_error": "It wasn't checked against measurement; in our tests larger cells changed it by up to 0.52 eV, and may change it by more where the two atoms aren't neighbours or leave their sites."}, "notes": ["An element's sites are numbered in the order in which the structure lists them."], "values": {"energy_to_exchange_two_nearby_atoms_eV": null}, "structure": {"cell": {"a": 11.023}, "sites": [["As", "4a", 0, 0, 0], ["As", "16e", 0.3859, 0.3859, 0.3859], ["Se", "16e", 0.1272, 0.1272, 0.1272], ["Se", "16e", 0.619, 0.619, 0.619]], "relaxed_in": "r²SCAN+rVV10", "starting_structure": "a calculated one from the Alexandria database"}, "ground_state": {"method": "r²SCAN+rVV10", "program": "dft", "energy_above_hull_meV_per_atom": 92, "magnetic_order": "none"}, "notes_on_the_results": {"notes": ["Its energy isn't settled. The crystal itself has a lower form, into which the defect lets it relax. With both atoms back on their own sites, the supercell of 52 atoms relaxes to 10 meV per atom under the crystal, or 0.51 eV in all. There Se has moved furthest, by 0.38 Å, and to within 0.1 Å the space group is P-42_1m. In a metal, so small a gain may come from the sampling of k-points. In a supercell of 52 atoms that repeats every 11.0 Å, the calculation gave 1.12 eV for the exchange of As2–Se2 (2.57 Å). The swap is set against the supercell relaxed without it, which lies 0.51 eV under the undistorted crystal. A lone swap's energy in this crystal may be very different, so nothing here counts as a value. A learned potential (PET-OMat) gave DFT its first guess."]}, "run_times": {"this_property": ["The learned potential PET-OMat, relaxations of a supercell with an antisite pair (52 atoms, 4 defect positions): 55 s on 16 vCPUs (AMD EPYC).", "r²SCAN+rVV10 relaxation in a fixed cell, 6 runs (52 atoms, 3×3×3 k-mesh): from 2.8 min (11 steps) to 5.1 min (9 steps) on 16 vCPUs (Intel Xeon), summing to 24 min.", "r²SCAN+rVV10 single point, 2 runs (13 atoms): 11 s (108 k-points) and 58 s (432 k-points) on 4 vCPUs.", "r²SCAN+rVV10 single point, 3 runs (52 atoms, 108 k-points): 3.0 to 3.8 min each on 16 vCPUs (Intel Xeon), summing to 10 min.", "Together these used 9.5 vCPU-hours.", "Its runs, timed or not, include those on the perfect crystal."]}}